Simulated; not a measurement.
{"formula": "FeSe2", "space_group": "Pnnm", "property": "point defect", "of": {"defect": "Se vacancy"}, "method": {"name": "HSE06 supercell at one k-point, with the atoms held where r²SCAN left them after a search in PBEsol, and corrected for its size", "program": "VASP 6.6.1, with our DFT code for the band gap and the permittivities, our DFT code for the step to the valence-band top, and pydefect 0.10.1 for the correction", "known_error": "Seven anion vacancies' levels were 0.5 eV from measured ones on average. Any check of this hybrid's levels against measurement, here or in the notes, used r²SCAN's step from the supercell's highest filled level to the valence-band top. None was repeated with the hybrid's own step, which is used here. That step is calculated in our DFT code, and is taken to be the same in VASP."}, "notes": ["Charges from +2 to −4 were calculated, in a supercell of 48 atoms whose images lie 9.6 Å apart. There, at one mean-value k-point, away from Γ, VASP relaxed 22 defect structures with PBEsol, and then, with r²SCAN, the best at each charge that the defect held. A relaxation stops, often at its first step in the second functional, once it is predicted to gain under 4 meV more in the first or 8 meV in the second, and that gain is counted. One that runs out of steps may have up to 50 meV left. The size correction (after Kumagai and Oba) uses a static permittivity of 18 to 27 by axis.", "Each charge's spin was chosen at a k-point that splits degenerate levels, and in PBEsol unless another came close there, so a higher one may be the true one.", "HSE06 may make the gap of a non-magnetic compound of Fe far too wide, as it does pyrite's by over 1 eV, so levels may lie nearer one edge or both than is given."], "caution": "Some of these results are doubtful; see the notes after them.", "structure": {"cell": {"a": 4.783, "b": 5.759, "c": 3.583}, "sites": [["Fe", "2a", 0, 0, 0], ["Se", "4g", 0.2133, 0.3697, 0]], "relaxed_in": "r²SCAN", "starting_structure": "a measured one from the Crystallography Open Database"}, "values": {"host_band_gap_eV": 1.59, "stable_charges": null, "transition_levels": [{"charges": "+1/-1", "above_valence_band_eV": null, "below_conduction_band_eV": null}, {"charges": "-1/-2", "above_valence_band_eV": 1.25, "below_conduction_band_eV": 0.34}]}, "ground_state": {"method": "r²SCAN", "program": "our DFT code", "energy_above_hull_meV_per_atom": null, "magnetic_order": "none"}, "notes_on_the_results": {"notes": ["VASP then ran HSE06 on six of the defect's structures and on the perfect cell, with the atoms held. Those are the states that were stable in r²SCAN or might become so, and the hybrid hasn't tested any other charge. The valence-band top is the perfect cell's highest level, moved by HSE06's own step from its k-point to the true top, and the gap of 1.6 eV is HSE06's by our DFT code. The step from the perfect cell's highest filled level to the valence-band top is 0.41 eV, by two HSE06 runs in our DFT code on r²SCAN's structures: the perfect supercell at its one k-point, and the crystal's own cell on a k-mesh. Having only one k-point shifts that level, usually downwards through the exact exchange, and counting the step from it cancels that error.", "A charge of −3 isn't counted, since its last carriers may belong to the host, and stay near the defect only in so small a cell. But it may be a real state of the defect.", "At a charge of 0 it was run only without spin, between two states that have spin. So a lower state there may have been missed, and the level that skips it isn't settled.", "As the Fermi level rises through the gap, the defect's charge seems to go from +1 to −1, then −2, then −3. (+1/−1) isn't settled, and came out 0.80 eV above the valence-band top and 0.79 eV below the conduction-band bottom. It takes more than one electron at once, but there the charge 0 lies 0.02 eV higher, so near that a negative U isn't shown. (−1/−2) lies 1.25 eV above the valence-band top and 0.34 eV below the conduction-band bottom. (−2/−3) isn't settled, and came out 1.54 eV above the valence-band top and 0.05 eV below the conduction-band bottom.", "Counting from the valence-band top, the study from r²SCAN's energies, in the same gap, has (+1/0) at 0.71 eV; (0/−1) at 0.72 eV; (−1/−2) at 0.90 eV.", "At a charge of −1, with one unpaired electron and 70% of the atoms' spin on one Fe, its 3 nearest Fe (at first 2.37 Å away) move about 0.05 Å outwards, and its nearest Se (at first 2.53 Å away) moves about 0.25 Å inwards. At a charge of +1, with three unpaired electrons and 80% of the atoms' spin on one Fe, its 3 nearest Fe (at first 2.37 Å away) move about 0.1 Å outwards, and its nearest Se (at first 2.53 Å away) moves about 0.05 Å inwards. At a charge of −2, with two unpaired electrons and 76% of the atoms' spin on two Fe, its 3 nearest Fe (at first 2.37 Å away) move about 0.1 Å outwards, and its nearest Se (at first 2.53 Å away) moves about 0.25 Å inwards. At a charge of −3, with three unpaired electrons and 79% of the atoms' spin on three Fe, its 3 nearest Fe (at first 2.37 Å away) move about 0.1 Å outwards, and its nearest Se (at first 2.53 Å away) moves about 0.2 Å inwards.", "At a charge of +1, HSE06 leaves a force of 0.9 eV/Å, net of any in the perfect cell, on an atom, so that state might gain up to some tenths of an eV by relaxing.", "That near the conduction-band bottom, and at so high a charge, (−2/−3) may not lie in the gap at all, given the error of the correction for the cell's size.", "The remaining notes are on the crystal's structure and ground state.", "At its size, the gap in r²SCAN is typically 20 to 40% too narrow, by our tests, and can be under half the real one."]}, "run_times": {"this_property": ["Our DFT code, r²SCAN single point (6 atoms, 90 k-points): 5 s on 4 vCPUs (AMD EPYC).", "Our DFT code, HSE06 single point with band energies (6 atoms, 192 k-points, bands at 8 k-points): 1.9 min on 16 vCPUs (AMD EPYC).", "Our DFT code, r²SCAN single point with band energies (6 atoms, 250 k-points, bands at 4 k-points): 8 s on 4 vCPUs (AMD EPYC).", "Our DFT code, r²SCAN DFPT Γ-point phonons, permittivity and Born charges with their ground state (6 atoms, 240 k-points, further k-points of its own for the field's response): 24 s on 16 vCPUs (AMD EPYC).", "pydefect, finite-size charge corrections, 32 runs: 1 to 3 s each on 4 vCPUs (AMD EPYC), summing to 74 s.", "Our DFT code, HSE06 single point of the perfect supercell for the step to the valence-band top (48 atoms, 1 k-point): 33 s on 16 vCPUs (Intel Xeon).", "Our DFT code, HSE06 single point with band edges for the step to the valence-band top (6 atoms, 210 k-points): 21 s on 16 vCPUs (Intel Xeon).", "Its runs, timed or not, include those on the perfect crystal, and the semilocal search for the defect's structures."]}}